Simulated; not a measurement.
{"formula": "CaSnF6", "space_group": "R-3", "property": "spin–orbit splittings at the band edges", "method": {"name": "r²SCAN with spin–orbit coupling", "program": "dft", "known_error": "In our tests on 11 semiconductors with no atom heavier than tellurium, r²SCAN's split-off energies were typically 5% under the measured ones (in Carrier and Wei, arXiv:cond-mat/0403409), while its gaps are usually too narrow, and its spin splittings have had only one test against measurement (Sakano et al., arXiv:1205.3005)."}, "notes": ["The bands, and so the gap, were made self-consistent with spin–orbit coupling, with no atom moved.", "The crystal has an inversion, which with time reversal keeps every level twofold, so no band's spins are split.", "The remaining notes are on the crystal's structure and ground state.", "The gap of a halide in r²SCAN is typically 25 to 35% too narrow, by our tests."], "values": {"r²SCAN_gap_without_the_coupling_eV": 6.7, "r²SCAN_gap_with_the_coupling_eV": 6.69, "valence_top_at": "Γ", "conduction_bottom_at": "Γ", "valence_spin_splitting_meV": 0, "valence_spin_splitting_coefficient_α_eV_Å": 0, "conduction_spin_splitting_meV": 0, "conduction_spin_splitting_coefficient_α_eV_Å": 0}, "structure": {"cell": {"a": 5.678, "c": 14.707}, "sites": [["Ca", "3a", 0, 0, 0], ["Sn", "3b", 0, 0, 0.5], ["F", "18f", 0.0237, 0.4214, 0.2442]], "relaxed_in": "r²SCAN", "starting_structure": "a calculated one from the Materials Project"}, "ground_state": {"method": "r²SCAN", "program": "dft", "energy_above_hull_meV_per_atom": 0, "magnetic_order": "none"}, "notes_on_the_results": {"notes": ["Without the coupling, neither edge is a threefold level that lies clear of the other bands, so no split-off energy is given."]}, "run_times": {"this_property": ["r²SCAN+SOC single point with band energies (8 atoms, 4×4×4 k-mesh, with a search for the band edges over many further k-points): 7 s on 16 vCPUs (AMD EPYC)."]}}